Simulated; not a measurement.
{"material": "A free film of polar orthorhombic (Pca2₁) HfO2 with (001) faces, 2 layers of cations thick, at its crystal's own lattice, with 2 × (H2O taken up) on each face of the cell, with 1 × (H⁺ taken off on the polarisation's positive face and H⁺ added on its negative one) in the cell", "series": ["A free film of polar orthorhombic (Pca2₁) HfO2 with (001) faces, at its crystal's own lattice, with 2 × (H2O taken up) on each face of the cell, with 1 × (H⁺ taken off on the polarisation's positive face and H⁺ added on its negative one) in the cell. What changes is the thickness.", "A free film of a compound in the phase polar orthorhombic (Pca2₁) with (001) faces, 2 layers of cations thick, at its crystal's own lattice, with 2 × (H2O taken up) on each face of the cell, with 1 × (H⁺ taken off on the polarisation's positive face and H⁺ added on its negative one) in the cell. What changes is the compound.", "A free film of polar orthorhombic (Pca2₁) HfO2 with (001) faces, 2 layers of cations thick, at its crystal's own lattice, with 2 × (H2O taken up) on each face of the cell. What changes is what cancels the polarisation's bound charge."], "method": "Plane-wave PAW DFT in VASP 6.6.1, with static nuclei and a 600 eV cutoff, on a neutral periodic film of Hf4O12H8 with 14 Å of vacuum and a dipole correction. It was cut from the crystal's r²SCAN+rVV10 structure (indexed on a cell of 5.225, 5.015 and 5.038 Å at 90.0°, 90.0° and 90.0°), with a face of 5.015 × 5.225 Å at 90.0°. Energies are on a 2×2 k-mesh that is shifted off Γ. Levels are on a 2×2 one with Γ, which can miss a band's edge, and so are HSE06's energies, as differences from r²SCAN+rVV10's. One-shot HSE06 is HSE06's energy and levels on r²SCAN+rVV10's orbitals, without self-consistency. There is no vibrational energy, substrate or electrode. The learned potential PET-MAD, with an electrostatic term of ours, relaxed 1086 arrangements of a face on 1 cut of the crystal, with the inside held, and then 35 whole films. It also relaxed 2 starts made from the forms that like films take at another thickness or strain, in a smaller cell or in a like compound. With steps from PET-MAD, r²SCAN+rVV10 relaxed 3 structures, and this is the lowest that keeps the phase. The others ended +0.02 and +0.05 eV from it. No larger cell was searched, and no other phase unless this film or a like one fell into it. Every atom was free, with no symmetry. The other functionals' values are single points on that structure and on its crystal's. By our own marks, a film keeps its phase if at most a twentieth of its middle layers' bonds break, as few are new, and as vectors they lie within 0.35 Å of the crystal's on average. A bond that moves by over 1.2 Å counts as broken.", "known_errors": ["We have no measured energy for this sort of ending.", "The crystals' ionisation energies in HSE06, one-shot or self-consistent, against 9 from photoemission on oxides and GaN: 7% off on average (our mark is 10%), and 3 are too large in size; the changes between them are 71% off (mark 50%), and 24 of 27 go the right way. This missed our marks.", "A search with twice the effort, from another seed, found a lower form, by over 0.02 J/m², in 3 of 34 films with an ending or moved ions that keep their phase. The largest gain was 0.09 J/m², or 8% of their mean surface energy.", "The records give the forms so found, but a film with no such start may have missed as much.", "With hydrogen on the faces, the levels depend on which of several nearly tied arrangements is lowest. In 33 of our first 94 watered films with several forms, those within 0.1 eV of each other differed by over 0.5 eV in the vacuum's step, and by up to 1.9 eV, or 30% of an ionisation energy.", "In PBEsol, Quantum ESPRESSO's energies for each area differ from VASP's by 1.1% on average, in 82 of our bare films.", "On average over the 348 of our bare HfO2 films that had both, one-shot HSE06 differs from self-consistent HSE06 by 0.3% in the energy for each area, +0.05 eV (+0.6%) in the ionisation energy and +0.13 eV (+2.5%) in the gap.", "Another code, our DFT code, with its own PAW files, puts the polar, antipolar and tetragonal crystals' r²SCAN+rVV10 energies over the monoclinic's within 2.1 meV per cation of VASP's, and within 3.5%."], "doubts": ["Some of these results are doubtful; see the notes after them."], "thickness_at_the_crystal's_density_nm": 0.5, "r²SCAN+rVV10_phase": "Of the 14 bonds that its middle has as cut, it has broken 0, and it has made 0 new. As vectors they lie 0.07 Å from the crystal's. The coordination there is 6.8. So it keeps its phase.", "energies": {"about": "The film's energy over that of its crystal and the gases, for the area of its two faces, so it's their mean. The cell takes up 4 H2O, as free molecules at 0 K.", "surface_energy_J_per_m2": {"r²SCAN+rVV10": -0.179, "r²SCAN": -0.217, "PBEsol": -0.267, "LDA": -0.586, "one-shot HSE06": -0.094, "HSE06": -0.1}, "the_compound's_usual_phase": "monoclinic (P2₁/c)", "the_film's_energy_over_that_phase's_crystal_and_the_gases_meV_per_cation": {"r²SCAN+rVV10": -101.7, "r²SCAN": -116.0, "PBEsol": -158.2, "LDA": -430.2, "one-shot HSE06": -5.0, "HSE06": -8.9}, "its_own_crystal's_part_of_that_meV_per_cation": {"r²SCAN+rVV10": 44.8, "r²SCAN": 61.7, "PBEsol": 60.0, "LDA": 48.6, "one-shot HSE06": 71.9, "HSE06": 72.4}, "coverage": "7.63 × (H2O taken up) per nm²", "energy_of_the_change_from_the_bare_film_eV": {"for": "the whole cell", "r²SCAN+rVV10": -6.17, "r²SCAN": -5.429, "PBEsol": -5.375, "LDA": -7.331, "one-shot HSE06": -4.411, "HSE06": -4.411, "methods_agree_on_the_sign": "yes"}}, "r²SCAN+rVV10_stress": {"about": "The film's stress beyond its crystal's, as the mean of its two faces. It's positive where a face would shrink, and x is along the cell's first axis.", "surface_stress_N_per_m": {"xx": -0.66, "yy": -1.04, "xy": -0.62}}, "r²SCAN+rVV10_polarisation": {"the_crystal's_bound_charge_by_formal_charges": "0.91 e on each face of the cell (56 μC/cm²), positive on the bottom", "opposite_charge_of_the_moved_ions_e": 1, "cations'_mean_shift_against_the_anions_along_x_y_and_the_normal_A": {"in_the_crystal": [0.0, 0.0, -0.287], "in_the_film's_middle": [-0.004, -0.018, -0.321]}, "about_that_shift": "The film's is only rough, and can be about 0.1 Å off. It's taken from the anions that are bonded to its middle cations, so it weighs them unevenly and takes in the next layers too."}, "levels_eV": {"the_top's_vacuum_over_the_bottom's": {"r²SCAN+rVV10": 0.15, "r²SCAN": 0.16, "PBEsol": 0.16, "LDA": 0.16, "HSE06": 0.12}, "about_the_edges": "Against the vacuum beside each face. The film's own edges are its last filled and first empty levels, wherever in the film they lie. The crystal's edges are those of the bulk, placed by the mean potential at the middle layers' cations, so they leave out surface states and confinement.", "the_film's_own_edges": {"r²SCAN+rVV10": {"top": {"ionisation_energy": 6.11, "electron_affinity": 1.08}, "bottom": {"ionisation_energy": 5.97, "electron_affinity": 0.93}, "gap": 5.03}, "one-shot HSE06": {"top": {"ionisation_energy": 6.89, "electron_affinity": 0.9}, "bottom": {"ionisation_energy": 6.74, "electron_affinity": 0.75}, "gap": 5.99}, "HSE06": {"top": {"ionisation_energy": 6.85, "electron_affinity": 0.91}, "bottom": {"ionisation_energy": 6.72, "electron_affinity": 0.79}, "gap": 5.94}}, "the_crystal's_edges": {"r²SCAN+rVV10": {"top": {"ionisation_energy": 6.18, "electron_affinity": 1.17}, "bottom": {"ionisation_energy": 6.03, "electron_affinity": 1.02}, "gap": 5.01}, "one-shot HSE06": {"top": {"ionisation_energy": 6.93, "electron_affinity": 0.66}, "bottom": {"ionisation_energy": 6.79, "electron_affinity": 0.51}, "gap": 6.27}, "HSE06": {"top": {"ionisation_energy": 6.89, "electron_affinity": 0.72}, "bottom": {"ionisation_energy": 6.77, "electron_affinity": 0.6}, "gap": 6.18}}}, "r²SCAN+rVV10_structure": {"about": "Coordinations are Hoppe's effective ones, with their weighted bond lengths. An anion's charge is Bader's, with its hydrogens'. A face's anions are those down to 1.2 Å under its outer layer of cations.", "space_group_within_0.05_A": "P1", "its_cut_leaves_two_like_faces": false, "the_crystal": {"coordination": 6.8, "bond_A": 2.131, "bader_charge_e": 2.66, "anions": ["4 O on 3 cations at 2.10 Å, -1.32 e", "4 O on 4 cations at 2.17 Å, -1.34 e"]}, "layers_of_cations_from_the_top": {"coordination": [6.8, 6.8], "bond_A": [2.126, 2.13], "bader_charge_e": [2.67, 2.67]}, "spacings_between_them_A": [2.5], "their_changes_from_the_crystal's_percent": [-0.8], "each_face's_anions_and_any_foreign_ones_inside": {"top": ["2 O on 3 cations at 2.10 Å, -1.32 e", "1 OH on 1 cation at 2.09 Å, -0.70 e", "2 OH on 2 cations at 2.16 Å, -0.67 e", "1 OH2 on 1 cation at 2.27 Å, -0.00 e"], "bottom": ["1 O on 2 cations at 2.01 Å, -1.29 e", "3 OH on 2 cations at 2.16 Å, -0.68 e"]}, "cell_A": [[5.015, 0.0, 0.0], [0.0, 5.225, 0.0], [0.0, 0.0, 20.8]], "fractional_positions": {"H": "0.5006 0.8188 0.6633; 0.0517 0.9505 0.6628; 0.5169 0.3063 0.6622; 0.0253 0.2635 0.6603; 0.8811 0.6146 0.6451; 0.2018 0.5020 0.3902; 0.7112 0.9034 0.3822; 0.4761 0.2444 0.3367", "O": "0.9322 0.0954 0.6552; 0.0711 0.5849 0.6520; 0.5606 0.7586 0.6222; 0.4619 0.2589 0.6196; 0.9208 0.3771 0.5322; 0.0733 0.8741 0.5313; 0.5422 0.7458 0.5027; 0.4483 0.2481 0.4999; 0.9181 0.1345 0.4176; 0.0827 0.6282 0.4114; 0.5662 0.7757 0.3818; 0.4263 0.2795 0.3804", "Hf": "0.2654 0.5435 0.5635; 0.7255 0.0415 0.5591; 0.7263 0.4634 0.4414; 0.2641 0.9710 0.4408"}}, "notes_on_the_results": {"doubts": ["Its polar shift is only rough, and can be off by up to 40% of the crystal's. It's taken from its middle cations' bonded anions alone, as the film is too thin or too rearranged for their whole cages.", "The bare film leaves this phase, so the energy of the change from it includes that, and is only rough. "]}, "run_times": ["a crystal's r²SCAN+rVV10 relaxation in VASP, with steps from PET-MAD (12 atoms): 430 s on 8 vCPUs (AMD EPYC).", "a search of the faces with the learned potential PET-MAD, 5 runs (12 to 24 atoms): 175 to 338 s each on 16 vCPUs (AMD EPYC, Intel Xeon).", "a film's r²SCAN+rVV10 relaxation in VASP, with steps from PET-MAD, 3 runs (24 atoms): 176 to 231 s each on 16 vCPUs (AMD EPYC).", "relaxations with the learned potential PET-MAD, 3 runs (12 to 24 atoms): 22 to 30 s each on 8 vCPUs (AMD EPYC).", "a film's single points in VASP, in r²SCAN+rVV10, r²SCAN, PBEsol and the LDA, with Bader's charges by critic2 (24 atoms): 197 s on 16 vCPUs (AMD EPYC).", "a film's one-shot HSE06 single point in VASP, after one in r²SCAN+rVV10, 2 runs (12 to 24 atoms): 95 to 111 s each on 16 vCPUs (Intel Xeon).", "a film's HSE06 single point in VASP, after one in r²SCAN+rVV10, 2 runs (12 to 24 atoms): 303 to 451 s each on 16 vCPUs (AMD EPYC, Intel Xeon).", "a crystal's single points in VASP, in r²SCAN+rVV10, r²SCAN, PBEsol and the LDA, with Bader's charges by critic2, 2 runs (12 atoms): 144 to 257 s each on 8 vCPUs (AMD EPYC).", "a crystal's one-shot HSE06 single point in VASP, after one in r²SCAN+rVV10, 3 runs (12 atoms): 109 to 135 s each on 8 vCPUs (AMD EPYC).", "a crystal's HSE06 single point in VASP, after one in r²SCAN+rVV10 (12 atoms): 427 s on 16 vCPUs (AMD EPYC).", "a crystal's HSE06 single point in VASP, after one in r²SCAN+rVV10, 2 runs (12 atoms): 583 to 599 s each on 32 vCPUs (AMD EPYC).", "a crystal's r²SCAN+rVV10 relaxation in VASP, with steps from PET-MAD (12 atoms): 473 s on 16 vCPUs (AMD EPYC).", "a crystal's single points in VASP, in r²SCAN+rVV10, r²SCAN, PBEsol and the LDA, with Bader's charges by critic2 (12 atoms): 176 s on 16 vCPUs (AMD EPYC).", "a film's r²SCAN+rVV10 relaxation in VASP, with steps from PET-MAD, 5 runs (12 atoms): 164 to 1,021 s each on 8 vCPUs (AMD EPYC, Intel Xeon).", "a film's single points in VASP, in r²SCAN+rVV10, r²SCAN, PBEsol and the LDA, with Bader's charges by critic2 (12 atoms): 180 s on 8 vCPUs (Intel Xeon).", "a molecule's r²SCAN+rVV10 relaxation in VASP, and its single points in the other functionals (3 atoms): 457 s on 16 vCPUs (AMD EPYC)."]}